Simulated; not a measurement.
{"formula": "ZnBeTe2", "space_group": "Pmn2_1", "property": "electric field gradients and quadrupole couplings", "method": {"name": "r²SCAN+rVV10", "program": "dft", "known_error": "In our tests on 74 crystals, 83 quadrupole couplings of various elements lay typically 10% from the measured ones, and within 25% four times in five, though small ones can be far off."}, "notes": ["The gradients are for atoms at rest. Vzz is the tensor's principal value of largest size. A coupling is the size of eQVzz/h, for the isotope's tabulated quadrupole moment Q (Stone, IAEA, INDC(NDS)-0833, 2021). A site's number counts its element's sites in the structure's order.", "Spin–orbit coupling is left out, which can move the gradients at and beside Te. In our tests it moved some heavy elements' by next to nothing, and Bi's in Bi₂Se₃ by over half.", "The remaining notes are on the crystal's structure and ground state.", "The gap in r²SCAN+rVV10 is typically 20 to 30% too narrow, by our tests.", "With spin–orbit coupling a gap in r²SCAN+rVV10 is usually too narrow, so it needn't be nearer the real one than the gap without."], "caution": "Some of these results are doubtful; see the notes after them.", "values": {"sites": {"Zn": {"Vzz_1e21_V_per_m2": -0.63, "asymmetry": 0.14, "Vzz_axis": "at 52° to its shortest bond (to Te)", "isotope": "67Zn", "quadrupole_coupling_size_MHz": 1.85, "highest_NQR_line_MHz": 0.554}, "Be": {"Vzz_1e21_V_per_m2": -0.034, "asymmetry": 0.59, "isotope": "9Be", "quadrupole_coupling_size_MHz": 0.044, "highest_NQR_line_MHz": 0.023}, "Te1": {"Vzz_1e21_V_per_m2": -3.18, "asymmetry": 0.74}, "Te2": {"Vzz_1e21_V_per_m2": -1.91, "asymmetry": 0.87}}}, "structure": {"cell": {"a": 4.121, "b": 7.19, "c": 6.796}, "sites": [["Zn", "2a", 0, 0.0901, 0], ["Be", "2a", 0, 0.4222, 0.4972], ["Te", "2a", 0, 0.1013, 0.3837], ["Te", "2a", 0, 0.4316, 0.8623]], "relaxed_in": "r²SCAN+rVV10", "starting_structure": "a calculated one from the Alexandria database"}, "ground_state": {"method": "r²SCAN+rVV10", "program": "dft", "energy_above_hull_meV_per_atom": 24, "magnetic_order": "none"}, "notes_on_the_results": {"notes": ["Among the atoms of Zn, Vzz lies along 2 different directions.", "Where the asymmetry is near 1, Vzz's sign and axis say little."]}, "run_times": {"this_property": ["r²SCAN+rVV10 single point with electric field gradients (8 atoms, 180 k-points): 18 s on 4 vCPUs (AMD EPYC)."]}}